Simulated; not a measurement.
{"formula": "GdAu2Zn3", "space_group": "P6/mmm", "property": "magnetic ground state among collinear orders", "method": {"name": "r²SCAN", "program": "dft", "known_error": "On compounds whose moments are Gd's in our tests, it told rightly whether a magnet has a net moment or is an antiferromagnet in 74 of 88, and gave a net moment to 14 of the 68 antiferromagnets. Its competing phases and elements may have used any of our builds. Put on one zero, their energies agreed within 0.13 meV per atom in nine of ten, but about one magnetic run in fifty ended in another state."}, "notes": ["The moments are spins alone, and a site's is that within a sphere whose radius is about 0.4 of its atom's shortest bond.", "The values with spin–orbit coupling rest on a further run, with no atom moved and the spins started along c. All the others leave it out.", "r²SCAN can choose the wrong magnetic order in a metal."], "caution": "Some of these results are doubtful; see the notes after them.", "values": {"magnetic_order": "ferromagnetic", "kind_of_order_is_decided_in_this_method": false, "net_moment_μB_per_formula_unit": 7.4, "magnetisation_T": 0.79, "site_moments_μB": {"Gd": 7.13}, "spin_polarisation_at_fermi_level_percent": -22, "with_spin_orbit": {"sizes_of_spin_moments_μB": {"Gd": 7.09}, "net_spin_moment_μB_per_formula_unit": 7.34}, "without_it_on_the_same_k_points": {"sizes_of_spin_moments_μB": {"Gd": 7.12}, "net_spin_moment_μB_per_formula_unit": 7.37}, "list_of_orders": [{"order": "parallel spins", "energy_meV_per_magnetic_atom": 0}, {"order": "spins opposed in all of the Gd–Gd pairs at 4.42 Å and 2/3 at 5.33 Å", "energy_meV_per_magnetic_atom": 2.7}, {"order": "spins opposed in none of the Gd–Gd pairs at 4.42 Å and 2/3 at 5.33 Å", "energy_meV_per_magnetic_atom": 2.8}, {"order": "spins opposed in all of the Gd–Gd pairs at 4.42 Å and none at 5.33 Å", "energy_meV_per_magnetic_atom": 11.5}]}, "structure": {"cell": {"a": 5.331, "c": 4.419}, "sites": [["Gd", "1a", 0, 0, 0], ["Au", "2c", "1/3", "2/3", 0], ["Zn", "3g", 0.5, 0, 0.5]], "relaxed_in": "r²SCAN", "starting_structure": "a calculated one from the Open Quantum Materials Database"}, "ground_state": {"method": "r²SCAN", "program": "dft", "energy_above_hull_meV_per_atom": 0}, "notes_on_the_results": {"notes": ["By their coarse meshes of k-points, the list's energies can be several meV off.", "The polarisation is averaged over about 0.1 eV, and is negative since it favours the minority spin.", "The magnetic order is undecided, since the lowest states are too close to rank with confidence. One of them has opposed spins and no net moment, and the values are for another.", "This is the lowest state found from four collinear starts. The list's distances and energies, per Gd, are from rougher runs with fewer k-points, on the structure relaxed from parallel spins. With the two compared states relaxed and with the full k-points, the best other state lies 1.3 meV per Gd higher."]}}